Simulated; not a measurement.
{"formula": "MgHg2S3", "space_group": "Cmc2_1", "property": "point defect", "of": {"defect": "interstitial H"}, "method": {"name": "HSE06 supercell at one k-point, with the atoms held where r²SCAN+rVV10 left them after a search in PBEsol, and corrected for its size", "program": "VASP 6.6.1, with our DFT code for the band gap and the permittivities, and pydefect 0.10.1 for the correction", "known_error": "Hydrogen's levels were 0.09 eV from measured ones on average in eight semiconductors."}, "notes": ["Charges from +1 to −1 were calculated, in a supercell of 48 atoms whose images lie 9.8 Å apart. There, at one mean-value k-point, away from Γ, VASP relaxed 13 defect structures with PBEsol, and then, with r²SCAN+rVV10, the best at each charge that the defect held. A relaxation stops, often at its first step in the second functional, once it is predicted to gain under 4 meV more in the first or 8 meV in the second, and that gain is counted. One that runs out of steps may have up to 50 meV left. The size correction (after Kumagai and Oba) uses a static permittivity of 12.3 to 14.3 by axis.", "Only its likeliest places were calculated, so a lower one may have been missed. Only the nearest neighbours are listed, so longer bonds may be left out.", "A shallow level's depth isn't the hybrid's own, since the model takes its mass and permittivity from the study in r²SCAN.", "The remaining notes are on the crystal's structure and ground state.", "Without spin–orbit coupling, a narrow gap in r²SCAN+rVV10 of a compound of Sb, Te, Hg or Tl can be too wide as well as too narrow."], "caution": "Some of these results are doubtful; see the notes after them.", "structure": {"cell": {"a": 12.297, "b": 7.113, "c": 6.719}, "sites": [["Mg", "4a", 0, 0.1656, 0], ["Hg", "8b", 0.1652, 0.3282, 0.4989], ["S", "4a", 0, 0.1514, 0.3625], ["S", "8b", 0.1608, 0.3306, 0.8799]], "relaxed_in": "r²SCAN+rVV10", "starting_structure": "a calculated one from the Alexandria database"}, "values": {"host_band_gap_eV": 1.75, "stable_charges": [1, 0], "transition_levels": [{"charges": "+1/0", "above_valence_band_eV": 1.74, "below_conduction_band_eV": 0.01, "kind": "shallow donor"}]}, "ground_state": {"method": "r²SCAN+rVV10", "program": "our DFT code", "energy_above_hull_meV_per_atom": 53, "magnetic_order": "none"}, "notes_on_the_results": {"notes": ["VASP then ran HSE06 on two of the defect's structures and on the perfect cell, with the atoms held. Those are the states that were stable in r²SCAN or might become so, and the hybrid hasn't tested any other charge. The valence-band top is the perfect cell's highest level, moved by r²SCAN's step from its k-point to the true top, and the gap of 1.8 eV is HSE06's by our DFT code. These values leave out spin–orbit coupling, which narrows the ground state's gap by 0.03 eV.", "As the Fermi level rises through the gap, the defect's charge goes from +1 to 0. (+1/0) is shallow: no deeper state of its electron was found, and a hydrogen-like model with a calculated band mass of 0.16 free-electron masses binds it by roughly 0.013 eV. No negative state was found to be stable in the gap.", "Counting from the valence-band top, the study from r²SCAN+rVV10's energies, in the same gap, has (+1/0) shallow, about 0.013 eV from the conduction-band bottom by a hydrogen-like model.", "At a charge of +1, it has 1 S at 1.34 Å.", "In HSE06 some of the charge is in a band at a charge of 0, so that state is left out.", "These further numbers aren't settled. A state at a charge of 0 isn't counted, since some of the charge is in a band. If it is counted, then by HSE06's own states, at +1 and 0, (+1/0) lies 0.68 eV inside the conduction band. The energy of so spread an electron depends on the cell. At its one k-point, the perfect crystal's lowest empty level lies 0.90 eV above the conduction-band bottom, and the electron gains up to 0.11 eV by exchange with itself."]}, "run_times": {"this_property": ["Our DFT code, r²SCAN single point, 2 runs (12 atoms): 12 s (36 k-points) and 14 s (128 k-points) on 4 vCPUs (AMD EPYC).", "Our DFT code, r²SCAN single point with band energies, 2 runs (12 atoms, 36 k-points): 11 s (bands at 4 k-points) and 29 s (bands at 57 k-points) on 4 vCPUs (AMD EPYC).", "Our DFT code, HSE06 single point (12 atoms, 64 k-points): 79 s on 16 vCPUs (AMD EPYC).", "Our DFT code, r²SCAN single point with band energies (12 atoms, 64 k-points, bands at 4 k-points): 18 s on 4 vCPUs (AMD EPYC).", "Our DFT code, r²SCAN DFPT Γ-point phonons, permittivity and Born charges with their ground state (12 atoms, 96 k-points, 288-point k-mesh for the density and further k-points of its own for the field's response): 2.7 min on 16 vCPUs (AMD EPYC).", "pydefect, finite-size charge corrections, 14 runs: 2 to 3 s each on 4 vCPUs, summing to 31 s.", "Its runs, timed or not, include those on the perfect crystal, and the semilocal search for the defect's structures."]}}